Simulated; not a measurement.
{"formula": "Ba2Au4ZnGa3", "space_group": "P-4m2", "property": "Mössbauer parameters", "of": {"nucleus": "197Au"}, "method": {"name": "r²SCAN", "program": "dft", "known_error": "Those of linear gold(I) were 11 to 38% too small, and those of square-planar gold(III) up to 1.9 mm/s off, most of all where the measured one is near zero."}, "notes": ["Spin–orbit coupling is left out, which can move the gradients at and beside Au. In our tests it moved some heavy elements' by next to nothing, and Bi's in Bi₂Se₃ by over half.", "The line was fitted to shifts from −1.47 to +2.45 mm/s, so one outside that range may be further off."], "values": {"sites": {"Au1": {"isomer_shift_mm_per_s": null, "quadrupole_splitting_mm_per_s": 1.75, "Vzz_1e21_V_per_m2": 16.5, "asymmetry": 0, "Vzz_axis": "along c"}, "Au2": {"isomer_shift_mm_per_s": null, "quadrupole_splitting_mm_per_s": 1.38, "Vzz_1e21_V_per_m2": 13.0, "asymmetry": 0, "Vzz_axis": "along c"}, "Au3": {"isomer_shift_mm_per_s": null, "quadrupole_splitting_mm_per_s": 1.49, "Vzz_1e21_V_per_m2": 13.5, "asymmetry": 0.48, "Vzz_axis": "at right angles to c"}}}, "structure": {"cell": {"a": 4.704, "c": 10.291}, "sites": [["Ba", "2g", 0, 0.5, 0.2521], ["Au", "1a", 0, 0, 0], ["Au", "1b", 0.5, 0.5, 0], ["Au", "2g", 0, 0.5, 0.622], ["Zn", "1c", 0.5, 0.5, 0.5], ["Ga", "1d", 0, 0, 0.5], ["Ga", "2g", 0, 0.5, 0.8804]], "relaxed_in": "r²SCAN", "starting_structure": "a calculated one from the Alexandria database"}, "ground_state": {"method": "r²SCAN", "program": "dft", "energy_above_hull_meV_per_atom": 10, "magnetic_order": "none"}, "notes_on_the_results": {"notes": ["The parameters are for atoms at rest. Velocities are for the γ ray of 77.3 keV. The splitting has the sign of eQVzz, for the ground level's tabulated quadrupole moment Q of +547 mb (Stone, IAEA, INDC(NDS)-0833, 2021). A site's number counts its element's sites in the structure's order.", "At Au1 the isomer shift comes out as +4.32 mm/s.", "At Au2 the isomer shift comes out as +4.23 mm/s.", "At Au3 the isomer shift comes out as +4.76 mm/s.", "By Löwdin's projections in the DFT code, Au1's d orbitals hold 9.62 electrons, and dxy + dx²−y² − (dxz + dyz)/2 − dz² is −0.02, with z along the axis of Vzz; Au2's d orbitals hold 9.62 electrons, and dxy + dx²−y² − (dxz + dyz)/2 − dz² is −0.01, with z along the axis of Vzz; Au3's d orbitals hold 9.63 electrons, and dxy + dx²−y² − (dxz + dyz)/2 − dz² is −0.03, with z along the axis of Vzz. These counts move charge from anions to cations, so they compare only between sites with like neighbours, and to about 0.03 electron. A positive imbalance makes Vzz more positive, but uneven p orbitals, which aren't counted, often outweigh it.", "The isomer shift is against a source in Pt, from the density at the nucleus by a straight line that is fitted to the measured shifts of 12 sites. It misses those by nearly a fifth of their range, so the shift isn't given as a value."]}, "run_times": {"this_property": ["r²SCAN single point with electric field gradients (10 atoms, 1,800 k-points): 1.7 min on 4 vCPUs (Intel Xeon).", "r²SCAN single point with electric field gradients on a coarser k-mesh as a check (10 atoms, 784 k-points): 33 s on 4 vCPUs (Intel Xeon).", "r²SCAN single point (10 atoms, 384 k-points): 53 s on 4 vCPUs (AMD EPYC).", "Together these used 12 vCPU-minutes."]}}